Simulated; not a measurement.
{"formula": "Si3N4", "space_group": "Fd-3m", "property": "sound speeds, the Debye temperature, and rough estimates of the thermal conductivity", "method": {"name": "Christoffel's equation for sound, starting from the crystal as relaxed in PBE+D3", "program": "dft", "run_in": "PBE+D3", "by_quantity": ["Debye temperature, longitudinal speed of sound, transverse speed of sound: PBE+D3, from the elastic constants"], "in_general": "The elastic constants, from strained cells in the ground state's own method, give the speeds and the Debye temperature. Cahill's model gives the conductivity of a glass, and Slack's formula a rough one for the crystal, with no scattering calculated and the anharmonicity guessed from Poisson's ratio. In our test on 51 measured crystals, with r²SCAN's elastic constants, Slack's was typically off by a factor of 2.6, either way. The ground state's own program gives the stresses. Our own scripts fit the elastic constants to them, and apply the published formulas."}, "values": {"longitudinal_sound_speed_of_a_polycrystal_in_km/s": 12.7, "shear_sound_speed_of_a_polycrystal_in_km/s": 7.99, "Debye_mean_of_the_sound_speeds_in_km/s": 8.7, "highest_sound_speed_in_any_direction_in_km/s": 13.69, "lowest_sound_speed_in_any_direction_in_km/s": 6.53, "acoustic_impedance_of_a_polycrystal_in_MRayl": 51.1, "Debye_temperature_from_the_elastic_constants_in_K": 1282, "least_lattice_thermal_conductivity_at_300_K_by_Cahill's_model_in_W/(m_K)": 1.84, "lattice_thermal_conductivity_at_300_K_by_Slack's_formula_in_W/(m_K)": 116.0}, "structure": {"origin_choice": 2, "cell": {"a": 7.736}, "sites": [["Si", "8a", 0.125, 0.125, 0.125], ["Si", "16d", 0.5, 0.5, 0.5], ["N", "32e", 0.2573, 0.2573, 0.2573]], "relaxed_in": "PBE+D3", "starting_structure": "a calculated one from the Open Quantum Materials Database"}, "notes_on_the_results": {"notes": ["Sound, from the elastic constants by the DFT code's PBE+D3: in a polycrystal 12.70 km/s lengthwise and 7.99 in shear, from a bulk modulus of 306 GPa, a shear modulus of 257 GPa and a density of 4.03 g/cm³. Its acoustic impedance is 51.1 MRayl.", "The three waves' speeds in km/s are 11.53, 9.14 and 9.14 along a. Over all directions they range from 6.53 to 13.69.", "Debye temperature: 1282 K, from a mean speed of 8.70 km/s, which is over the single crystal's directions and weights the slowest waves most.", "Cahill's model gives 1.84 W/(m K) at 300 K for the conductivity that its lattice would have as a glass, which is roughly the least that it could have.", "Slack's formula gives 120 W/(m K) at 300 K, for 14 atoms in the primitive cell and a Grüneisen parameter of 1.19, which is only guessed from Poisson's ratio, 0.17. No scattering of phonons was calculated."]}, "run_times": {"this_calculation": ["PBE+D3 relaxation in a fixed cell for the elastic constants, 2 runs (14 atoms, 6×6×6 k-mesh): 11 s (3 steps) and 13 s (4 steps) on 4 vCPUs (AMD EPYC)."]}}